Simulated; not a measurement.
{"formula": "LiCuMnCl4", "space_group": "Imma", "property": "effective masses", "method": {"name": "r²SCAN+U without spin–orbit coupling or phonons, as the bare bands' conductivity masses, averaged over each edge's carriers at 300 K", "program": "The DFT code and BoltzTraP2 26.3.1"}, "notes": ["A carrier's mass is the harmonic mean over directions.", "The distance to the next band is the least at one k-point, among the states within 0.1 eV of the edge.", "The moments are held in their order, which a real crystal may have lost at 300 K. Another order, even of nearly the same energy, can halve or double a heavy mass.", "These masses can depend strongly on the U, and with the same U two codes differed by a quarter in one of our tests. Real carriers in such a crystal may hop as small polarons, which are left out.", "The remaining notes are on the crystal's structure and ground state.", "r²SCAN binds monovalent Cu in halides too weakly against divalent Cu and the metal, by 0.3 to 0.5 eV for each Cu atom in our tests against measurement. So it makes the real CuCl, CuBr and CuI unstable, and halides with less Cu too stable.", "In our tests on five chlorides and bromides, the gap in r²SCAN with a U was up to 1.5 eV too narrow.", "r²SCAN+U can choose the wrong magnetic order, or give one to a crystal that really has none."], "caution": "Some of these results are doubtful; see the notes after them.", "values": {"electron_mass_mₑ": 1.2, "electron_masses_by_direction_mₑ": {"along a": 0.88, "along b": 0.95, "along c": 3.0}, "electron_density_of_states_mass_mₑ": 1.1, "effective_density_of_conduction_states_at_300_K_per_cm3": 2.7e+19, "distance_to_the_next_conduction_band_of_its_spin_eV": 0.3, "hole_mass_mₑ": 7.6, "hole_masses_by_direction_mₑ": {"along c": 7.1, "along b": 7.2, "along a": 8.8}, "hole_density_of_states_mass_mₑ": 6.2, "effective_density_of_valence_states_at_300_K_per_cm3": 3.8e+20, "distance_to_the_next_valence_band_of_its_spin_eV": 0.0}, "structure": {"cell": {"a": 7.256, "b": 7.433, "c": 10.344}, "sites": [["Li", "4c", 0.25, 0.25, 0.25], ["Cu", "4e", 0, 0.25, 0.6423], ["Mn", "4a", 0, 0, 0], ["Cl", "8h", 0, 0.0133, 0.2423], ["Cl", "8i", 0.2439, 0.25, 1.0004]], "relaxed_in": "r²SCAN+U (U = 1.7 eV on Mn)", "starting_structure": "a calculated one, made by putting other elements into a structure from the Materials Project or the Crystallography Open Database and relaxing it with the learned potential PET-OMat"}, "ground_state": {"method": "r²SCAN+U", "program": "dft", "energy_above_hull_meV_per_atom": 14, "magnetic_order": "antiferromagnetic"}, "notes_on_the_results": {"notes": ["The magnetic cell is twice as large as the crystal's primitive cell. That folds the bands, so the next band can be the same one, brought from another wavevector."], "on_the_method": {"known_error": "We have no test on magnets or on bands as narrow as its holes', whose masses depend strongly on the functional and the U, and whose real carriers often hop as small polarons."}}, "run_times": {"this_property": ["r²SCAN+U single point with band energies, 5 runs (28 atoms, 72 k-points, spin-polarised): from 35 s (bands at 26 k-points) to 3.9 min (bands at 320 k-points) on 16 vCPUs (Intel Xeon), summing to 12 min.", "BoltzTraP2, band interpolation and Boltzmann transport (28 atoms, 32 bands, 284 irreducible k-points): 6 s on 4 vCPUs (Intel Xeon).", "Together these used 3.3 vCPU-hours."]}}